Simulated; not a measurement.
{"formula": "CsCu2I3", "space_group": "Cmcm", "property": "relaxed structure and ground state", "method": {"name": "RPBE", "program": "dft", "in_general": "The crystal is relaxed with density functional theory in a plane-wave PAW code, using RPBE, a GGA functional, with spin. DFT starts from a learned potential's guess (PET-MAD or PET-OMat) where that lies near the starting structure, and from the starting structure too where the guess goes far. A few collinear magnetic orders are tried wherever a moment survives, and the relaxation keeps the starting symmetry unless such an order lowers it. All this is at 0 K, for perfectly ordered crystals, without zero-point energy, spin–orbit coupling, a Hubbard U or long-range dispersion forces.", "caveats": ["Spin–orbit coupling, which is left out, may narrow this gap. In our tests on 207 iodides, pooled over methods from PBE and r²SCAN to hybrids and G₀W₀, it took 0.2 eV off the gap in the median, and up to 0.5."]}, "values": {"volume_Å3_per_atom": 42.89, "density_g_per_cm3": 4.13, "formation_energy_eV_per_atom": -0.629, "band_gap_eV": 1.88, "least_direct_gap_eV": 1.88, "magnetic_order": "none"}, "structure": {"cell": {"a": 10.517, "b": 14.628, "c": 6.691}, "sites": [["Cs", "4c", 0, 0.1664, 0.25], ["Cu", "8e", 0.3726, 0, 0], ["I", "4c", 0, 0.6142, 0.25], ["I", "8g", 0.2329, 0.896, 0.25]], "relaxed_in": "RPBE", "starting_structure": "a measured one from the Crystallography Open Database", "before_relaxation": {"space_group": "Cmcm", "cell": {"a": 10.548, "b": 13.172, "c": 6.097}, "sites": [["Cs", "4c", 0, 0.1722, 0.25], ["Cu", "8e", 0.351, 0, 0], ["I", "4c", 0, 0.6204, 0.25], ["I", "8g", 0.217, 0.881, 0.25]]}}, "measured": ["Measured at an unlisted temperature: a = 10.548 Å, b = 13.172 Å and c = 6.097 Å (Jiang et al., RSC Advances, 2023; COD 7246302). The relaxed volume is 21.5% larger. In the measured cell, the relaxed fractional coordinates put every atom within 0.26 Å of its measured place. One Cu atom's 4 nearest I in the measured crystal lie at a mean of 2.65 Å, and in the relaxed one the same atoms lie at a mean of 2.71 Å. Either the calculation or the measurement may be at fault, since published coordinates are often much less sure than the cell."], "notes_on_the_results": {"notes": ["Relaxed CsCu₂I₃: space group Cmcm, 12 atoms in the primitive cell, 42.89 Å³ per atom, 4.13 g/cm³", "Neighbours: Cs has 10 I at 4.25 to 4.65 Å [2 more I at 5.31 Å]. Cu has 1 Cu at 2.68 Å and 4 I (2 at 2.70 and 2 at 2.72 Å) [CuI₄ tetrahedron, angles 104 to 121°]. I1 has 4 Cu at 2.72 Å and 2 Cs at 4.64 Å. I2 has 2 Cu at 2.70 Å (77° apart) and 4 Cs (2 at 4.25, 1 at 4.38 and 1 at 4.65 Å).", "DFT ends in this structure both from the starting structure and from a learned potential's guess.", "Formation energy: −0.629 eV per atom, from bcc Cs (space group Im-3m), fcc Cu (space group Fm-3m) and solid I₂ (space group Cmce).", "Magnetism: no moments survive from a start with parallel spins.", "Band gap (RPBE): 1.88 eV, direct, at Γ. Spin–orbit coupling, which is left out, may narrow this gap. In our tests on 207 iodides, pooled over methods from PBE and r²SCAN to hybrids and G₀W₀, it took 0.2 eV off the gap in the median, and up to 0.5."]}, "run_times": {"this_calculation": ["RPBE single point, 2 runs (12 atoms, 24 k-points, spin-polarised): 9 s each on 4 vCPUs (AMD EPYC).", "RPBE relaxation, 4 runs (12 atoms): from 7 s (24 k-points, 2 steps) to 36 s (24 k-points, 9 steps) on 4 vCPUs, summing to 84 s.", "RPBE relaxation (12 atoms, 80 k-points, 2 steps): 8 s on 16 vCPUs (AMD EPYC).", "RPBE single point with band energies, 2 runs (12 atoms, 24 k-points): 7 s (bands at 4 k-points) and 15 s (bands at 39 k-points) on 4 vCPUs (AMD EPYC).", "Together these used 10 vCPU-minutes."]}}